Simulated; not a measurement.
{"series": "Ions by the loss of F from CFBrIₙ, in the gas", "what_changes": "the number of I ligands, n", "about": "These values are gathered from the members' own records, and the series may have further members that aren't given here. A pair of members is compared in the methods that have both. The methods disagree on it if two put it in opposite orders, each by more than any stated margin, and it's otherwise too close to tell if one is within that margin. Signs are counted likewise. A percentage is null where the mean size is within the margin. Agreement between methods doesn't show that they're right.", "quantities": [{"quantity": "the threshold at 0 K of dissociative attachment, with the electron on what is lost, in eV", "methods_and_checks": ["A threshold is the least energy that an electron has to bring for the parts at rest, with no barrier or resonance calculated, and a negative one means that the step gives out energy. Single points in PySCF, in a triple-zeta basis with diffuse functions (quadruple zeta for CCSD(T)), on ωB97X-D3(BJ) structures, with a shared spin–orbit shift and, unless the value is vertical, zero-point energy. A member may never have been made. Each ion has the lowest form that any start reached. Other isomers weren't searched for, and may lie lower. Thresholds of attachment aren't checked against measurements."], "members": [{"member": "e⁻ + CFBr → CBr + F⁻", "ωB97M-V": 1.74, "PBE0-D3(BJ)": 1.72, "r²SCAN-D4": 1.71, "B2GP-PLYP-D3(BJ)": 1.53, "CCSD(T)": 1.59}, {"member": "e⁻ + CFBrI → CBrI + F⁻", "ωB97M-V": 0.99, "PBE0-D3(BJ)": 1.19, "r²SCAN-D4": 1.16, "B2GP-PLYP-D3(BJ)": 0.92, "CCSD(T)": 0.82}, {"member": "e⁻ + CFBrI2 → CBrI2 + F⁻", "ωB97M-V": 1.02, "PBE0-D3(BJ)": 0.93, "r²SCAN-D4": 0.9, "B2GP-PLYP-D3(BJ)": 0.84, "CCSD(T)": 0.9}], "agreement": {"margin": 0.05, "all methods": {"on_each_member's_sign": {"agree": 3, "disagree": 0}, "on_each_pair's_order": {"agree": 2, "disagree": 1}}, "PBE0-D3(BJ) against ωB97M-V": {"on_each_member's_sign": {"agree": 3, "disagree": 0}, "on_each_pair's_order": {"agree": 2, "disagree": 0, "too_close_to_tell": 1}, "mean_difference": 0.03, "mean_absolute_difference_as_percent_of_the_mean_size": 8.3, "mean_absolute_difference_in_changes_between_members_as_percent_of_their_mean_size": 38.7}, "r²SCAN-D4 against ωB97M-V": {"on_each_member's_sign": {"agree": 3, "disagree": 0}, "on_each_pair's_order": {"agree": 2, "disagree": 0, "too_close_to_tell": 1}, "mean_difference": 0.00667, "mean_absolute_difference_as_percent_of_the_mean_size": 8.5, "mean_absolute_difference_in_changes_between_members_as_percent_of_their_mean_size": 38.7}, "B2GP-PLYP-D3(BJ) against ωB97M-V": {"on_each_member's_sign": {"agree": 3, "disagree": 0}, "on_each_pair's_order": {"agree": 2, "disagree": 0, "too_close_to_tell": 1}, "mean_difference": -0.153, "mean_absolute_difference_as_percent_of_the_mean_size": 12.3, "mean_absolute_difference_in_changes_between_members_as_percent_of_their_mean_size": 18.7}, "CCSD(T) against ωB97M-V": {"on_each_member's_sign": {"agree": 3, "disagree": 0}, "on_each_pair's_order": {"agree": 2, "disagree": 0, "too_close_to_tell": 1}, "mean_difference": -0.147, "mean_absolute_difference_as_percent_of_the_mean_size": 11.7, "mean_absolute_difference_in_changes_between_members_as_percent_of_their_mean_size": 6.7}}}, {"quantity": "the threshold at 0 K of dissociative ionisation, in eV", "methods_and_checks": ["A threshold is the least energy that an electron has to bring for the parts at rest, with no barrier or resonance calculated, and a negative one means that the step gives out energy. Single points in PySCF, in a triple-zeta basis with diffuse functions (quadruple zeta for CCSD(T)), on ωB97X-D3(BJ) structures, with a shared spin–orbit shift and, unless the value is vertical, zero-point energy. A member may never have been made. Each ion has the lowest form that any start reached. Other isomers weren't searched for, and may lie lower. The check that follows covers only the members that are marked as within it. On 16 measured thresholds of dissociative ionisation (of halomethanes, three hydrides and three carbonyls), ωB97M-V is off by a mean of 0.25 eV (2.1%), which passes the limit of 3% that was set beforehand, as do its trends."], "members": [{"member": "e⁻ + CFBr → CBr⁺ + F + 2 e⁻", "note": "It's within the check.", "ωB97M-V": 13.76, "PBE0-D3(BJ)": 13.86, "r²SCAN-D4": 13.93, "B2GP-PLYP-D3(BJ)": 13.6, "CCSD(T)": 13.57}, {"member": "e⁻ + CFBrI → CBrI⁺ + F + 2 e⁻", "ωB97M-V": 12.79, "PBE0-D3(BJ)": 12.7, "r²SCAN-D4": 12.69, "B2GP-PLYP-D3(BJ)": 12.57, "CCSD(T)": 12.63}, {"member": "e⁻ + CFBrI2 → CBrI2⁺ + F + 2 e⁻", "note": "It's within the check.", "ωB97M-V": 11.95, "PBE0-D3(BJ)": 11.73, "r²SCAN-D4": 11.72, "B2GP-PLYP-D3(BJ)": 11.65, "CCSD(T)": 11.81}], "agreement": {"margin": 0.05, "all methods": {"on_each_member's_sign": {"agree": 3, "disagree": 0}, "on_each_pair's_order": {"agree": 3, "disagree": 0}}, "PBE0-D3(BJ) against ωB97M-V": {"on_each_member's_sign": {"agree": 3, "disagree": 0}, "on_each_pair's_order": {"agree": 3, "disagree": 0}, "mean_difference": -0.07, "mean_absolute_difference_as_percent_of_the_mean_size": 1.1, "mean_absolute_difference_in_changes_between_members_as_percent_of_their_mean_size": 17.7}, "r²SCAN-D4 against ωB97M-V": {"on_each_member's_sign": {"agree": 3, "disagree": 0}, "on_each_pair's_order": {"agree": 3, "disagree": 0}, "mean_difference": -0.0533, "mean_absolute_difference_as_percent_of_the_mean_size": 1.3, "mean_absolute_difference_in_changes_between_members_as_percent_of_their_mean_size": 22.1}, "B2GP-PLYP-D3(BJ) against ωB97M-V": {"on_each_member's_sign": {"agree": 3, "disagree": 0}, "on_each_pair's_order": {"agree": 3, "disagree": 0}, "mean_difference": -0.227, "mean_absolute_difference_as_percent_of_the_mean_size": 1.8, "mean_absolute_difference_in_changes_between_members_as_percent_of_their_mean_size": 7.7}, "CCSD(T) against ωB97M-V": {"on_each_member's_sign": {"agree": 3, "disagree": 0}, "on_each_pair's_order": {"agree": 3, "disagree": 0}, "mean_difference": -0.163, "mean_absolute_difference_as_percent_of_the_mean_size": 1.3, "mean_absolute_difference_in_changes_between_members_as_percent_of_their_mean_size": 2.8}}}, {"quantity": "the threshold at 0 K of dissociative attachment, with the electron on what remains, in eV", "methods_and_checks": ["A threshold is the least energy that an electron has to bring for the parts at rest, with no barrier or resonance calculated, and a negative one means that the step gives out energy. Single points in PySCF, in a triple-zeta basis with diffuse functions (quadruple zeta for CCSD(T)), on ωB97X-D3(BJ) structures, with a shared spin–orbit shift and, unless the value is vertical, zero-point energy. A member may never have been made. Each ion has the lowest form that any start reached. Other isomers weren't searched for, and may lie lower. Thresholds of attachment aren't checked against measurements."], "members": [{"member": "e⁻ + CFBr → CBr⁻ + F", "ωB97M-V": 3.62, "PBE0-D3(BJ)": 3.4, "r²SCAN-D4": 3.37, "B2GP-PLYP-D3(BJ)": 3.42, "CCSD(T)": 3.48}, {"member": "e⁻ + CFBrI → CBrI⁻ + F", "ωB97M-V": 2.26, "PBE0-D3(BJ)": 2.23, "r²SCAN-D4": 2.2, "B2GP-PLYP-D3(BJ)": 2.17, "CCSD(T)": 2.09}, {"member": "e⁻ + CFBrI2 → CBrI2⁻ + F", "ωB97M-V": 2.01, "PBE0-D3(BJ)": 1.88, "r²SCAN-D4": 1.82, "B2GP-PLYP-D3(BJ)": 1.85, "CCSD(T)": 1.8}], "agreement": {"margin": 0.05, "all methods": {"on_each_member's_sign": {"agree": 3, "disagree": 0}, "on_each_pair's_order": {"agree": 3, "disagree": 0}}, "PBE0-D3(BJ) against ωB97M-V": {"on_each_member's_sign": {"agree": 3, "disagree": 0}, "on_each_pair's_order": {"agree": 3, "disagree": 0}, "mean_difference": -0.127, "mean_absolute_difference_as_percent_of_the_mean_size": 4.8, "mean_absolute_difference_in_changes_between_members_as_percent_of_their_mean_size": 11.8}, "r²SCAN-D4 against ωB97M-V": {"on_each_member's_sign": {"agree": 3, "disagree": 0}, "on_each_pair's_order": {"agree": 3, "disagree": 0}, "mean_difference": -0.167, "mean_absolute_difference_as_percent_of_the_mean_size": 6.3, "mean_absolute_difference_in_changes_between_members_as_percent_of_their_mean_size": 11.8}, "B2GP-PLYP-D3(BJ) against ωB97M-V": {"on_each_member's_sign": {"agree": 3, "disagree": 0}, "on_each_pair's_order": {"agree": 3, "disagree": 0}, "mean_difference": -0.15, "mean_absolute_difference_as_percent_of_the_mean_size": 5.7, "mean_absolute_difference_in_changes_between_members_as_percent_of_their_mean_size": 6.8}, "CCSD(T) against ωB97M-V": {"on_each_member's_sign": {"agree": 3, "disagree": 0}, "on_each_pair's_order": {"agree": 3, "disagree": 0}, "mean_difference": -0.173, "mean_absolute_difference_as_percent_of_the_mean_size": 6.6, "mean_absolute_difference_in_changes_between_members_as_percent_of_their_mean_size": 4.3}}}]}